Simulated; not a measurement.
{"step": "CCHCHCCCHO* → CCHCHCCCO* + H*", "face": "Mo(111)", "about": "Part of a network of reactions for the thermal atomic layer deposition of Mo on itself. The slab was cut from the crystal at rev-vdW-DF2's lattice (a = 3.149 Å), and is 9.7 Å thick, with its lowest 50% of atoms held. In rev-vdW-DF2 its surface energy is 8% above that of the lowest face that was tried, (110). In rev-vdW-DF2's tests of this slab with Cl, CO and an adatom, a finer k-mesh than the energies' moved an energy of adsorption by up to 0.03 eV (1.5%), a wider cell (where the site was the same) by 0.010 eV (0.6%), and more held layers by 0.06 eV (3.7%), where the percentages are of those energies' mean size.", "method": "Plane-wave PAW DFT in our DFT code. rev-vdW-DF2 made the structures and vibrations, from starts that learned potentials proposed, and r²SCAN+rVV10, optB88-vdW and RPBE are single points on those structures. optB88-vdW is close kin to rev-vdW-DF2, so their agreement shows little, and RPBE has no dispersion, so it binds large fragments too weakly. A star marks what is adsorbed. Each fragment is alone in its cell on a clean face, where a film that grows is crowded and rough. Energies are electronic, with no zero-point energy unless they say so. The slab is Mo84, with its lowest 42 atoms held, in a cell of 1.20 nm² by 25 Å, with a dipole correction. Its k-mesh is 2×2 shifted for structures and 3×3 shifted for energies, which are extrapolated from a Gaussian smearing of 0.2 eV. Each energy had a search for lower electronic states. rev-vdW-DF2's also tested for a magnet, and the other methods have spin only where it found one. Wavenumbers are with the slab held still, so by the reduced mass the stretch of a bond to one of its atoms is too low, by up to about half where that atom is much the lighter. Reactants and products are each at their lowest found, and apart, from runs that aren't among those timed here. Atoms count as bonded within 1.22 times the sum of their covalent radii plus 0.1 Å, and hollows of different stacking aren't told apart.", "search": "The learned potential PET-MAD began 18 scans and 40 guesses with the bonds half made, and refined the lowest, which it also tried at 24 other places. Another learned potential climbed from 32 copies of the lowest tops. DFT tried 1 of the lowest paths, and a lower one may exist. Moves between sites and conformers are taken to be faster than the step. One calculator jumped between all these structures, which is the likely cause of any warning on its trajectory's energy.", "known_errors": ["Against 15 barriers of small molecules on Ru, Rh, Ir and NiAl, derived from measurements (three are those of functionals that match molecular beams, one of them RPBE), the mean absolute error was 0.41 eV (46% of the mean size) in rev-vdW-DF2, 0.50 (55%) in r²SCAN+rVV10, 0.35 (39%) in optB88-vdW and 0.16 (18%) in RPBE. On average rev-vdW-DF2 put the 7 from the gas 0.56 eV (77%) too low, the 5 splittings on the surface 0.29 eV (31%) too low and the 3 recombinations 0.28 eV (22%) too high. In rev-vdW-DF2, 29 differences between them of over 0.2 eV (0.87 on average) were 58% off, and 86% had the right sign. So rev-vdW-DF2 missed our pass mark (0.2 eV and 25%, with differences under 50% off and 85% right in sign). RPBE met it. Trends between faces are barely tested. No measured case had a halogen, a precursor or a large ligand, or was on Mo or a silicide.", "A random 162 steps were searched again on PET-MAD alone, about three times as hard and from another seed. In rev-vdW-DF2 its top was over 0.1 eV lower (about 14% of a typical barrier) in 24, and that much higher in 11. Only 10 of the lower ones were converged saddles that lead to the products, and those were at most 0.5 eV lower.", "As a test of the program alone, VASP made r²SCAN+rVV10 single points on the same structures for 1099 steps of smaller fragments without spin. Its barriers differed from our DFT code's by a mean 0.004 eV (0.6% of their mean size), and by at most 0.03."], "outcome": "The top is a saddle that was converged on DFT's forces, with a negative curvature along its mode. DFT relaxations from its two sides gave the structures before and after it. Those could stop at 0.05 eV/Å, so either may be a shelf and no true minimum.", "top_above_the_reactants_eV": {"rev-vdW-DF2": 0.61, "r²SCAN+rVV10": 0.6, "optB88-vdW": 0.71, "RPBE": 0.59, "range": "0.12 eV, 19% of their mean size (0.11 eV without RPBE)"}, "reaction_energy_eV": {"rev-vdW-DF2": -0.27, "r²SCAN+rVV10": -0.35, "optB88-vdW": -0.21, "RPBE": -0.32, "range": "0.14 eV, 49% of their mean size (0.14 eV without RPBE)", "signs": "agree"}, "rates": {"about": "By transition-state theory, at kT/h over the highest in free energy of the top and the two sides, with no tunnelling, diffusion or count of equivalent paths. Where two fragments meet, a constant is per site, and is to be multiplied by both coverages. The adsorbate's atoms vibrate harmonically on a rigid slab, with imaginary modes and those under 50 cm⁻¹ raised to that, which understates the entropy of what is loosely bound.", "°C": [200, 300, 400], "forward": {"rev-vdW-DF2_zero_point_change_to_the_top_eV": -0.14, "rev-vdW-DF2_prefactor_over_the_top_at_300_°C_per_s": "9.6e+12", "log10_rate_constant_per_s": {"rev-vdW-DF2": [8.0, 8.9, 9.5], "r²SCAN+rVV10": [8.0, 8.9, 9.6], "optB88-vdW": [6.9, 8.0, 8.8], "RPBE": [8.1, 9.0, 9.7], "range": [1.2, 1.0, 0.9], "range_without_RPBE": [1.1, 0.9, 0.8]}}, "backward": {"rev-vdW-DF2_zero_point_change_to_the_top_eV": -0.01, "rev-vdW-DF2_prefactor_over_the_top_at_300_°C_per_s": "5.8e+12", "log10_rate_constant_per_s": {"rev-vdW-DF2": [3.4, 5.1, 6.2], "r²SCAN+rVV10": [2.7, 4.5, 5.7], "optB88-vdW": [3.1, 4.8, 6.0], "RPBE": [3.1, 4.8, 6.0], "range": [0.7, 0.6, 0.5], "range_without_RPBE": [0.7, 0.6, 0.5]}}}, "in_rev-vdW-DF2": {"apart": {"CCHCHCCCHO*": "C to 4 Mo (×2); C to 1 Mo (×2); C to 2 Mo (×2); O to 2 Mo", "CCHCHCCCO*": "C to 4 Mo (×2); C to 1 Mo; C to 2 Mo (×2); C to 3 Mo; O to 1 Mo", "H*": "H to 2 Mo"}, "along_the_path": {"before": {"eV_against_the_top_on_the_structures_mesh": -0.05, "parting_C8–H9_Å": 1.22, "bonded": "C to 4 Mo (×2); C to 1 Mo; C to 2 Mo (×2); C to 3 Mo; H to 1 Mo; O to 1 Mo"}, "top": {"eV_against_the_top_on_the_structures_mesh": 0.0, "parting_C8–H9_Å": 1.45, "bonded": "C to 4 Mo (×2); C to 1 Mo; C to 2 Mo (×2); C to 3 Mo; H to 2 Mo; O to 1 Mo"}, "after": {"eV_against_the_top_on_the_structures_mesh": -0.84, "parting_C8–H9_Å": 3.03, "bonded": "C to 4 Mo (×2); C to 1 Mo; C to 2 Mo (×2); C to 3 Mo; H to 3 Mo; O to 1 Mo"}}, "at_the_top": {"bonds_to_the_slab_Å": {"C1–Mo(s)": [2.19, 2.22, 2.22, 2.23], "C2–Mo(s)": [2.23], "C4–Mo(s)": [2.53, 2.55], "C6–Mo(s)": [2.09, 2.21], "C7–Mo(s)": [2.19, 2.22, 2.44], "C8–Mo(s)": [2.39, 2.41, 2.41, 2.54], "H9–Mo(s)": [1.93, 2.04], "O10–Mo(s)": [2.05]}, "own_bonds_Å": {"C1–C2": 1.44, "C2–C4": 1.46, "C4–C6": 1.45, "C6–C7": 1.46, "C7–C8": 1.44, "C8–O10": 1.33}, "bader_charge_e": -3.04, "bader_charges_e": {"C1": -0.88, "C2": -0.16, "C4": -0.17, "C6": -0.41, "C7": -0.55, "C8": 0.29, "O10": -1.06}, "work_function_eV": {"clean": 4.27, "with_it": 4.36}, "d_band_centre_of_the_bonded_atoms_when_clean_eV": -0.17, "largest_move_of_a_slab_atom_Å": 0.19, "wavenumbers_cm-1": "663i 185 226 251 281 291 311 350 379 405 448 478 512 528 645 699 748 803 827 937 1037 1080 1121 1180 1267 1273 1290 1318 2962 2988", "structure_Å": "C1 0.00 0.00 0.55; C2 -0.84 0.25 1.70; H3 -0.39 0.71 2.59; C4 -2.27 -0.02 1.73; H5 -2.84 0.59 2.45; C6 -2.94 -1.21 1.24; C7 -4.33 -1.16 0.80; C8 -5.52 -1.97 0.88; H9 -6.65 -1.07 1.07; O10 -5.74 -2.97 1.73; Mo(s) -0.58 -0.66 -1.46; Mo(s) 1.22 1.38 -0.70; Mo(s) -1.35 1.71 0.10; Mo(s) 1.89 -1.08 0.06; Mo(s) -3.10 -0.09 -0.66; Mo(s) -2.15 -2.74 0.06; Mo(s) -4.75 -2.13 -1.40; Mo(s) -5.69 0.43 0.07; Mo(s) -7.33 -1.61 -0.66; Mo(s) -6.36 -4.07 0.12"}}, "run_times": ["a search for a fragment's poses with the learned potential PET-MAD (94 atoms): 1,519 s on 16 vCPUs (Intel Xeon).", "a search for a step's saddles with the learned potential PET-MAD (94 atoms): 548 s on 16 vCPUs (AMD EPYC).", "rev-vdW-DF2 search for a saddle and its ends in our DFT code, with the learned potential PET-MAD choosing the steps (94 atoms): 449 s on 16 vCPUs (AMD EPYC).", "rev-vdW-DF2 relaxation of a slab in our DFT code (84 atoms): 71 s on 16 vCPUs (Intel Xeon).", "rev-vdW-DF2 single point on a slab in our DFT code, with a search for lower electronic states, 3 runs (84 to 94 atoms): 55 to 929 s each on 16 vCPUs (AMD EPYC, Intel Xeon).", "r²SCAN+rVV10 single point on a slab in our DFT code, with a search for lower electronic states, 2 runs (84 to 94 atoms): 183 to 548 s each on 16 vCPUs (AMD EPYC, Intel Xeon).", "optB88-vdW single point on a slab in our DFT code, with a search for lower electronic states, 2 runs (84 to 94 atoms): 81 to 131 s each on 16 vCPUs (AMD EPYC, Intel Xeon).", "RPBE single point on a slab in our DFT code, with a search for lower electronic states, 2 runs (84 to 94 atoms): 111 to 168 s each on 16 vCPUs (Intel Xeon).", "searches for saddles and their ends with a learned potential, and not DFT (94 atoms): 20 s on one shared H100.", "rev-vdW-DF2 force constants of an adsorbate by finite differences in our DFT code, 2 runs (94 atoms): 1,217 to 2,009 s each on 16 vCPUs (Intel Xeon)."]}